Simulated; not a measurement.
{"formula": "Tl6SI4", "space_group": "P4/mnc", "property": "the gap in a hybrid whose share of exact exchange follows the crystal's screening", "method": {"name": "a dielectric-dependent hybrid, starting from the crystal as relaxed in r²SCAN+rVV10", "program": "dft", "run_in": "DD-r²SCANH with spin–orbit coupling", "in_general": "DD-r²SCANH is r²SCAN with a share 1/ε∞ of exact exchange at every range. Elements beyond Ni bring spin–orbit coupling, except beside some lanthanides. Zero-point motion, narrowing wide gaps by up to 1 eV, is omitted. Allowing for both, over 39 solids (Riemelmoser et al., 2026, Nat. Commun. 17, 8323) its mean error was 0.1 eV for gaps under 4.5 eV and 0.4 above. HSE06 rivals it only below 2 eV. The DFT code gives the permittivity and the levels, and our own scripts find the band edges among them.", "caveats": ["This hybrid has no fitted number, but its authors chose r²SCAN as its base by agreement with measured band gaps, and this crystal may have been among those compared."]}, "structure": {"cell": {"a": 9.123, "c": 9.635}, "sites": [["Tl", "4e", 0, 0, 0.2999], ["Tl", "8h", 0.1086, 0.3106, 0], ["S", "2a", 0, 0, 0], ["I", "8g", 0.1623, 0.6623, 0.25]], "relaxed_in": "r²SCAN+rVV10", "starting_structure": "a measured one from the Crystallography Open Database"}, "values": {"band_gap_by_DD-r²SCANH_in_eV": 2.18, "excess_of_the_least_direct_gap_over_the_band_gap_by_DD-r²SCANH_in_eV": 0, "electronic_permittivity_by_r²SCAN": 6.66}, "notes_on_the_results": {"notes": ["The DFT code calculated the crystal as relaxed in r²SCAN+rVV10, with no atom moved, in the dielectric-dependent hybrid DD-r²SCANH, which here is r²SCAN with 15.0% exact exchange at every range.", "That share is the inverse of the electronic permittivity, which by perturbation theory in r²SCAN is 6.66, the mean of the principal values 6.52, 6.52 and 6.94.", "Band gap in DD-r²SCANH, with spin–orbit coupling: 2.18 eV, direct, at Γ. Without the coupling the band gap is 2.43 eV. The change that the coupling makes was found on a coarser k-mesh."]}, "run_times": {"this_calculation": ["r²SCAN DFPT permittivity and Born charges with their ground state (22 atoms, 3×3×3 k-mesh, 4×4×4 k-mesh for the density and further k-points of its own for the field's response): 6.7 min on 16 vCPUs (Intel Xeon).", "r²SCAN-based global hybrid single point with band energies (22 atoms, 3×3×3 k-mesh, bands at 2 k-points): 1.8 min on 32 vCPUs (AMD EPYC).", "r²SCAN-based global hybrid single point with band energies (22 atoms, 4 k-points, bands at 1 k-point): 89 s on 16 vCPUs (Intel Xeon).", "r²SCAN+SOC single point with band energies (22 atoms, 8 k-points, with a search for the band edges over many further k-points): 21 s on 16 vCPUs (AMD EPYC).", "r²SCAN-based global hybrid+SOC single point (22 atoms, 4 k-points): 14 min on 32 vCPUs (Intel Xeon).", "Together these used 11 vCPU-hours."]}}